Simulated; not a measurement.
{"step": "NO* → N* + O*", "face": "Al₃Ti(110)", "about": "Part of a network of reactions for the thermal atomic layer deposition of Al3Ti on itself. The slab was cut from the crystal at rev-vdW-DF2's lattice (a = 3.833, c = 8.610 Å), and is 8.1 Å thick, with its lowest 57% of atoms held and Al outermost. In rev-vdW-DF2 it had the lowest surface energy of 23 endings of 9 low-index faces that aren't polar, each in its smallest cell, at chemical potentials midway between those of the film's equilibria with its two neighbouring solids. In rev-vdW-DF2's tests of this slab with Cl, CO and an adatom, a finer k-mesh than the energies' moved an energy of adsorption by up to 0.03 eV (1.9%), a wider cell (where the site was the same) by 0.007 eV (0.5%), and more held layers by 0.07 eV (4.5%), where the percentages are of those energies' mean size.", "method": "Plane-wave PAW DFT in our DFT code. rev-vdW-DF2 made the structures and vibrations, from starts that learned potentials proposed, and r²SCAN+rVV10, optB88-vdW and RPBE are single points on those structures. optB88-vdW is close kin to rev-vdW-DF2, so their agreement shows little, and RPBE has no dispersion, so it binds large fragments too weakly. A star marks what is adsorbed. Each fragment is alone in its cell on a clean face, where a film that grows is crowded and rough. Energies are electronic, with no zero-point energy unless they say so. The slab is Al66Ti18, with its lowest 48 atoms held, in a cell of 1.40 nm² by 22.5 Å, with a dipole correction. Its k-mesh is 2×2 shifted for structures and 3×3 shifted for energies, which are extrapolated from a Gaussian smearing of 0.2 eV. Each energy had a search for lower electronic states. rev-vdW-DF2's also tested for a magnet, and the other methods have spin only where it found one. Wavenumbers are with the slab held still, so by the reduced mass the stretch of a bond to one of its atoms is too low, by up to about half where that atom is much the lighter. Reactants and products are each at their lowest found, and apart, from runs that aren't among those timed here. Atoms count as bonded within 1.22 times the sum of their covalent radii plus 0.1 Å, and hollows of different stacking aren't told apart.", "search": "The learned potential PET-MAD began 18 scans and 40 guesses with the bonds half made, and refined the lowest, which it also tried at 24 other places. Another learned potential climbed from 32 copies of the lowest tops. DFT tried 3 of the lowest paths, and a lower one may exist. Moves between sites and conformers are taken to be faster than the step. One calculator jumped between all these structures, which is the likely cause of any warning on its trajectory's energy.", "known_errors": ["Against 15 barriers of small molecules on Ru, Rh, Ir and NiAl, derived from measurements (three are those of functionals that match molecular beams, one of them RPBE), the mean absolute error was 0.41 eV (46% of the mean size) in rev-vdW-DF2, 0.50 (55%) in r²SCAN+rVV10, 0.35 (39%) in optB88-vdW and 0.16 (18%) in RPBE. On average rev-vdW-DF2 put the 7 from the gas 0.56 eV (77%) too low, the 5 splittings on the surface 0.29 eV (31%) too low and the 3 recombinations 0.28 eV (22%) too high. In rev-vdW-DF2, 29 differences between them of over 0.2 eV (0.87 on average) were 58% off, and 86% had the right sign. So rev-vdW-DF2 missed our pass mark (0.2 eV and 25%, with differences under 50% off and 85% right in sign). RPBE met it. Trends between faces are barely tested. No measured case had a halogen, a precursor or a large ligand, or was on Mo or a silicide.", "A random 162 steps were searched again on PET-MAD alone, about three times as hard and from another seed. In rev-vdW-DF2 its top was over 0.1 eV lower (about 14% of a typical barrier) in 24, and that much higher in 11. Only 10 of the lower ones were converged saddles that lead to the products, and those were at most 0.5 eV lower.", "As a test of the program alone, VASP made r²SCAN+rVV10 single points on the same structures for 1099 steps of smaller fragments without spin. Its barriers differed from our DFT code's by a mean 0.004 eV (0.6% of their mean size), and by at most 0.03."], "outcome": "The top is a saddle that was converged on DFT's forces, with a negative curvature along its mode. DFT relaxations from its two sides gave the structures before and after it. Those could stop at 0.05 eV/Å, so either may be a shelf and no true minimum.", "top_above_the_reactants_eV": {"rev-vdW-DF2": 0.07, "r²SCAN+rVV10": 0.12, "optB88-vdW": 0.05, "RPBE": 0.09, "range": "0.07 eV, of values near zero (0.07 eV without RPBE)"}, "reaction_energy_eV": {"rev-vdW-DF2": -3.49, "r²SCAN+rVV10": -3.72, "optB88-vdW": -3.63, "RPBE": -3.47, "range": "0.25 eV, 7% of their mean size (0.23 eV without RPBE)", "signs": "agree"}, "rates": {"about": "By transition-state theory, at kT/h over the highest in free energy of the top and the two sides, with no tunnelling, diffusion or count of equivalent paths. Where two fragments meet, a constant is per site, and is to be multiplied by both coverages. The adsorbate's atoms vibrate harmonically on a rigid slab, with imaginary modes and those under 50 cm⁻¹ raised to that, which understates the entropy of what is loosely bound.", "°C": [200, 300, 400], "forward": {"rev-vdW-DF2_zero_point_change_to_the_top_eV": -0.04, "rev-vdW-DF2_prefactor_over_the_top_at_300_°C_per_s": "9.5e+12", "log10_rate_constant_per_s": {"rev-vdW-DF2": [12.6, 12.7, 12.8], "r²SCAN+rVV10": [12.0, 12.3, 12.4], "optB88-vdW": [12.8, 12.9, 12.9], "RPBE": [12.4, 12.6, 12.7], "range": [0.8, 0.6, 0.5], "range_without_RPBE": [0.8, 0.6, 0.5]}}, "backward": {"rev-vdW-DF2_zero_point_change_to_the_top_eV": -0.05, "rev-vdW-DF2_prefactor_over_the_top_at_300_°C_per_s": "1.3e+13", "log10_rate_constant_per_s": {"rev-vdW-DF2": [-24.4, -17.8, -13.1], "r²SCAN+rVV10": [-27.3, -20.2, -15.2], "optB88-vdW": [-25.6, -18.8, -14.0], "RPBE": [-24.3, -17.7, -13.1], "range": [3.0, 2.5, 2.1], "range_without_RPBE": [2.9, 2.4, 2.1]}}}, "in_rev-vdW-DF2": {"apart": {"NO*": "N to 2 Al and 1 Ti; O to 1 Al and 1 Ti", "N*": "N to 2 Al and 1 Ti", "O*": "O to 2 Al and 1 Ti"}, "along_the_path": {"before": {"eV_against_the_top_on_the_structures_mesh": -0.07, "parting_N1–O2_Å": 1.47, "bonded": "N to 2 Al and 1 Ti; O to 1 Al and 1 Ti"}, "top": {"eV_against_the_top_on_the_structures_mesh": 0.0, "parting_N1–O2_Å": 1.64, "bonded": "N to 2 Al and 1 Ti; O to 1 Al and 1 Ti"}, "after": {"eV_against_the_top_on_the_structures_mesh": -2.93, "parting_N1–O2_Å": 2.73, "bonded": "N to 2 Al and 1 Ti; O to 2 Al and 1 Ti"}}, "at_the_top": {"bonds_to_the_slab_Å": {"N1–Al(s)": [1.89, 1.89], "N1–Ti(s)": [2.04], "O2–Al(s)": [1.84], "O2–Ti(s)": [2.07]}, "own_bonds_Å": {"N1–O2": 1.64}, "bader_charge_e": -2.54, "bader_charges_e": {"N1": -1.48, "O2": -1.07}, "work_function_eV": {"clean": 4.3, "with_it": 4.3}, "d_band_centre_of_the_bonded_atoms_when_clean_eV": 1.23, "largest_move_of_a_slab_atom_Å": 0.32, "wavenumbers_cm-1": "475i 264 280 380 462 612", "structure_Å": "N1 0.00 0.00 0.02; O2 0.92 -1.22 0.62; Ti(s) 1.57 -0.47 -1.20; Al(s) -1.28 -0.51 -1.27; Al(s) 0.33 1.86 0.19; Al(s) 0.26 -2.88 0.19"}}, "run_times": ["a search for a fragment's poses with the learned potential PET-MAD (86 atoms): 170 s on 16 vCPUs (Intel Xeon).", "a search for a step's saddles with the learned potential PET-MAD (86 atoms): 1,104 s on 16 vCPUs (Intel Xeon).", "rev-vdW-DF2 search for a saddle and its ends in our DFT code, with the learned potential PET-MAD choosing the steps (86 atoms): 624 s on 16 vCPUs (AMD EPYC).", "rev-vdW-DF2 relaxation of a slab in our DFT code (84 atoms): 22 s on 16 vCPUs (AMD EPYC).", "rev-vdW-DF2 single point on a slab in our DFT code, with a search for lower electronic states, 3 runs (84 to 86 atoms): 23 to 285 s each on 16 vCPUs (AMD EPYC, Intel Xeon).", "r²SCAN+rVV10 single point on a slab in our DFT code, with a search for lower electronic states, 2 runs (84 to 86 atoms): 110 to 314 s each on 16 vCPUs (AMD EPYC, Intel Xeon).", "optB88-vdW single point on a slab in our DFT code, with a search for lower electronic states, 2 runs (84 to 86 atoms): 32 to 43 s each on 16 vCPUs (AMD EPYC).", "RPBE single point on a slab in our DFT code, with a search for lower electronic states, 2 runs (84 to 86 atoms): 31 to 58 s each on 16 vCPUs (AMD EPYC, Intel Xeon).", "searches for saddles and their ends with a learned potential, and not DFT (86 atoms): 27 s on one shared H100.", "rev-vdW-DF2 force constants of an adsorbate by finite differences in our DFT code (86 atoms): 170 s on 16 vCPUs (AMD EPYC)."]}